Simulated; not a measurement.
{"formula": "Sc5In2", "space_group": "R-3m", "property": "relaxed structure and formation energy", "method": {"name": "r²SCAN", "program": "dft", "known_error": "On alloys and other crystals with few anions or none in our tests, it missed measured formation enthalpies by 0.05 eV per atom and volumes by 1.5% on average. Its competing phases and elements may have used any of our builds. Put on one zero, their energies agreed within 0.13 meV per atom in nine of ten, but about one magnetic run in fifty ended in another state."}, "notes": ["A learned potential took the relaxation's first steps, and DFT finished it. No distortion of lower symmetry was looked for, except any that an order of spins or orbitals brings, so the crystal may be unstable against one.", "The hull is built from a list of measured and predicted phases of these elements, in the same method. Most of those were relaxed by a learned potential and then loosely by DFT, which in a few left the potential's cell as it was.", "In our tests the cohesive energies of 22 transition metals missed by 0.4 eV per atom on average, and a compound carries its elements' errors in proportion.", "The states at the Fermi level are averaged over about 0.1 eV.", "A label such as Sc1 counts that element's sites, in the structure's order.", "The formation energy is relative to hcp Sc (ferromagnetic in r²SCAN, unlike the real metal; the moments lower that metal by about 40 meV per Sc atom) and tetragonal In.", "Our list of phases has no other structure of this formula, so none was compared."], "caution": "Some of these results are doubtful; see the notes after them.", "structure": {"cell": {"a": 5.019, "c": 22.367}, "sites": [["Sc", "3a", 0, 0, 0], ["Sc", "6c", 0, 0, 0.1505], ["Sc", "6c", 0, 0, 0.4275], ["In", "6c", 0, 0, 0.2817]], "relaxed_in": "r²SCAN", "before_relaxation": {"source": "a calculated one from the Alexandria database", "space_group": "R-3m", "cell": {"a": 5.019, "c": 22.385}, "sites": [["Sc", "3a", 0, 0, 0], ["Sc", "6c", 0, 0, 0.1513], ["Sc", "6c", 0, 0, 0.4281], ["In", "6c", 0, 0, 0.2829]]}}, "values": {"formation_energy_eV_per_atom": -0.343, "energy_above_hull_meV_per_atom": 79, "cohesive_energy_eV_per_atom": 3.91, "band_gap_eV": 0.0, "states_at_fermi_level_per_eV_per_atom": 0.82, "unenhanced_sommerfeld_coefficient_mJ_per_K2_per_mol_of_atoms": 1.94, "density_g_per_cm3": 4.64, "volume_Å3_per_atom": 23.23, "magnetic_order": "ferromagnetic", "kind_of_order_is_decided_in_this_method": false, "net_moment_μB_per_formula_unit": 0.58, "dimensions_of_bonding": 3, "is_polar": false, "nearest_neighbours_Å": {"Sc–In": 2.93}, "neighbours": {"Sc1": "6 In at 3.12 Å and 8 Sc (2 at 3.37 and 6 at 3.58 Å)", "Sc2": "1 In at 2.93 Å and 10 Sc at 2.99 to 3.51 Å", "Sc3": "4 In (3 at 3.05 and 1 at 3.26 Å) and 10 Sc at 3.16 to 3.58 Å", "In": "8 Sc at 2.93 to 3.26 Å"}, "shortest_distances_of_other_pairs_Å": {"In–In": 3.7}, "lowest_mixture_of_other_formulas": [{"formula": "Sc3In", "space_group": "P6_3/mmc", "share_of_atoms": 0.571, "formation_energy_eV_per_atom": -0.382, "structure_is_from": "the Materials Project"}, {"formula": "Sc2In", "space_group": "P6_3/mmc", "share_of_atoms": 0.429, "formation_energy_eV_per_atom": -0.477, "structure_is_from": "the Materials Project"}], "energy_above_that_mixture_meV_per_atom": 79}, "notes_on_the_results": {"notes": ["The relaxed crystal is itself among the listed phases, one from Alexandria.", "The magnetic order is undecided, since the lowest states are too close to rank with confidence. DFT often gives a metal weak moments that the real one lacks, so this one's may not be real."]}, "run_times": {"relaxation_and_ground_state": ["The learned potential PET-MAD, first guess at the structure, which DFT may not use (7 atoms): 11 s on 4 vCPUs (AMD EPYC).", "r²SCAN single point, 9 runs (7 atoms): from 8 s (196 k-points, light settings) to 29 s (196 k-points, spin-polarised, light settings) on 4 vCPUs (AMD EPYC), summing to 2.7 min.", "r²SCAN single point (7 atoms, 675 k-points, spin-polarised): 17 s on 16 vCPUs (AMD EPYC).", "r²SCAN relaxation (7 atoms, 256 k-points, spin-polarised, 5 steps): 18 s on 16 vCPUs (AMD EPYC).", "r²SCAN single point with band energies (7 atoms, 675 k-points, bands at 150 k-points, spin-polarised): 23 s on 16 vCPUs (AMD EPYC).", "Together these used 27 vCPU-minutes."]}}